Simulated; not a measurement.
{"formula": "K6Si2OS6", "space_group": "P2_1/c", "property": "relaxed structure and formation energy", "method": {"name": "r²SCAN+rVV10", "program": "dft", "known_error": "On compounds with a large volume per atom in our tests, it missed measured formation enthalpies by 0.06 eV per atom and volumes by 1.7% on average. Its competing phases and elements may have used any of our builds. Put on one zero, their energies agreed within 0.13 meV per atom in nine of ten, but about one magnetic run in fifty ended in another state."}, "notes": ["A learned potential took the relaxation's first steps, and DFT finished it. No distortion of lower symmetry was looked for, except any that an order of spins or orbitals brings, so the crystal may be unstable against one.", "The hull is built from a list of measured and predicted phases of these elements, in the same method. Most of those were relaxed by a learned potential and then loosely by DFT, which in a few left the potential's cell as it was.", "A label such as K1 counts that element's sites, in the structure's order.", "Our list of phases has no other structure of this formula, so none was compared.", "The gap in r²SCAN+rVV10 is typically 20 to 30% too narrow, by our tests."], "values": {"formation_energy_eV_per_atom": -1.563, "energy_above_hull_meV_per_atom": 0, "cohesive_energy_eV_per_atom": 3.99, "band_gap_eV": 3.84, "gap_is_direct": true, "least_direct_gap_eV": 3.84, "density_g_per_cm3": 2.14, "volume_Å3_per_atom": 25.77, "magnetic_order": "none", "dimensions_of_bonding": 3, "is_polar": false, "nearest_neighbours_Å": {"Si–O": 1.63, "Si–S": 2.12, "K–S": 3.09}, "neighbours": {"K1": "7 S at 3.21 to 3.75 Å, 2 O at 3.58 and 3.74 Å, 2 Si at 3.64 and 3.69 Å and 2 K at 3.73 and 3.80 Å", "K2": "6 S at 3.17 to 3.49 Å, 1 Si at 3.44 Å and 1 O at 3.50 Å", "K3": "6 S at 3.09 to 3.56 Å", "Si": "1 O at 1.63 Å and 3 S at 2.12 Å [SiOS₃ tetrahedron, angles 104 to 114°]", "O": "2 Si at 1.63 Å (180° apart) and 4 K (2 at 3.50 and 2 at 3.58 Å)", "S1": "1 Si at 2.12 Å and 7 K at 3.18 to 3.75 Å", "S2 and S3": "1 Si at 2.12 Å and 6 K at 3.09 to 3.51 Å"}, "shortest_distances_of_other_pairs_Å": {"Si–Si": 3.27}, "lowest_mixture_of_other_formulas": [{"formula": "K4SiS4", "space_group": "P-43n", "share_of_atoms": 0.9, "formation_energy_eV_per_atom": -1.392, "structure_is_by_analogy": true}, {"formula": "SiO2", "space_group": "P3_221", "share_of_atoms": 0.1, "formation_energy_eV_per_atom": -3.055, "structure_is_from": "the Materials Project"}], "energy_above_that_mixture_meV_per_atom": -5}, "structure": {"cell": {"a": 8.623, "b": 11.625, "c": 8.285, "beta": 111.44}, "sites": [["K", "4e", 0.0494, 0.2195, 0.6916], ["K", "4e", 0.2692, 0.5629, 0.2821], ["K", "4e", 0.4954, 0.1707, 0.4892], ["Si", "4e", 0.1851, 0.5106, 0.6508], ["O", "2a", 0, 0, 0], ["S", "4e", 0.1623, 0.0237, 0.3925], ["S", "4e", 0.259, 0.682, 0.6312], ["S", "4e", 0.3313, 0.1161, 0.0885]], "relaxed_in": "r²SCAN+rVV10", "before_relaxation": {"source": "a calculated one from the Materials Project", "space_group": "P2_1/c", "cell": {"a": 8.738, "b": 11.719, "c": 8.35, "beta": 111.87}, "sites": [["K", "4e", 0.0439, 0.2211, 0.6931], ["K", "4e", 0.2743, 0.5621, 0.2829], ["K", "4e", 0.4929, 0.1723, 0.4888], ["Si", "4e", 0.1845, 0.5103, 0.6498], ["O", "2a", 0, 0, 0], ["S", "4e", 0.1646, 0.0224, 0.3909], ["S", "4e", 0.2606, 0.6798, 0.6304], ["S", "4e", 0.3276, 0.1161, 0.0883]]}}, "notes_on_the_results": {"notes": ["Through its 1 O and 3 S, Si shares a corner with 1 Si (Si–O–Si 180°). That count leaves out K.", "The formation energy is relative to bcc K, diamond Si, O₂ molecules and orthorhombic S₈.", "No moments survive from a start with parallel spins.", "The band gap is direct, at Γ."]}, "run_times": {"relaxation_and_ground_state": ["r²SCAN+rVV10 single point, 2 runs (30 atoms): 14 s (12 k-points, spin-polarised) and 14 s (48 k-points) on 16 vCPUs (AMD EPYC).", "r²SCAN+rVV10 relaxation (30 atoms, 12 k-points, 5 steps): 13 s on 16 vCPUs (AMD EPYC).", "r²SCAN+rVV10 single point with band energies, 2 runs (30 atoms, 12 k-points): 11 s (bands at 5 k-points) and 29 s (bands at 62 k-points) on 16 vCPUs (AMD EPYC).", "Together these used 22 vCPU-minutes."]}}